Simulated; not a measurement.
{"formula": "Ir2CuGe", "space_group": "Fm-3m", "property": "orbital make-up of the electronic states", "method": {"name": "r²SCAN, with Löwdin's projections of the states", "program": "our DFT code", "known_error": "In our tests on 61 crystals, our DFT code and VASP agreed within 0.05 eV on a centre and 1 point on a share nine times in ten, but another choice of orbitals often changes a share by 10 to 60% of itself, and typically moves a centre by 0.1 eV, or by 0.3 for an early metal's d and 0.7 for a metal's p."}, "notes": ["Our DFT code projects the states on free atoms' orbitals, made orthogonal by Löwdin's method, and our own script averages over energy, so counts and shares are approximate.", "A shell's centre is the mean energy of the middle 80% of its filled states, over all its element's atoms, and its marks are the means around their 10% and 90% points. Its count includes its share of the bonds, so a formally empty shell has one too.", "Energies are from the Fermi level, and states are counted down to −12 eV, or −17 for Ge 4s and Ge 4p. A shell may have gaps between its marks, so its centre is a mean and needn't be a level. Weight in a distant band can pull a mark far out, and the centre too.", "Densities of states are of both spins, and are converged to about 5%, except beside narrow peaks and in dips. Those at the Fermi level are averaged over about 0.1 eV, so beside a steep edge they take in its tail.", "The rest of the states lies in shells that aren't named, such as most elements' outer s, or in no orbital, as between the atoms. Most metals' empty p shells aren't projected on, so their neighbours' counts and shares take in part of that weight.", "These states are calculated without spin–orbit coupling, which would split Ir 5d."], "values": {"filled_shells": {"Ir 5d": {"electrons_per_atom": 8.2, "centre_eV": -3.28, "lower_mark_eV": -6.2, "upper_mark_eV": -0.8}, "Cu 3d": {"electrons_per_atom": 9.7, "centre_eV": -2.78, "lower_mark_eV": -4.7, "upper_mark_eV": -1.1}, "Ge 4s": {"electrons_per_atom": 1.4, "centre_eV": -10.5, "lower_mark_eV": -11.9, "upper_mark_eV": -4.6}, "Ge 4p": {"electrons_per_atom": 2.8, "centre_eV": -5.52, "lower_mark_eV": -7.8, "upper_mark_eV": -2.2}}, "states_at_the_fermi_level_per_eV_per_atom": 0.3, "mean_states_per_eV_per_atom_in_ranges_from_the_fermi_level": {"−1.5 to 0 eV": 0.87, "−0.3 to 0 eV": 0.37, "0 to 0.3 eV": 0.26, "0 to 1.5 eV": 0.42}, "shares_at_the_fermi_level_percent": {"Ir 5d": 64, "Cu 3d": 14, "Ge 4p": 7, "Ge 4s": 3, "the rest": 11}, "states_at_the_fermi_level_per_eV_per_atom_of_its_element": {"Ir 5d": 0.38, "Cu 3d": 0.17, "Ge 4s": 0.036, "Ge 4p": 0.085}}, "structure": {"cell": {"a": 5.974}, "sites": [["Ir", "8c", 0.25, 0.25, 0.25], ["Cu", "4a", 0, 0, 0], ["Ge", "4b", 0.5, 0.5, 0.5]], "relaxed_in": "r²SCAN", "starting_structure": "a calculated one from the Alexandria database"}, "ground_state": {"method": "r²SCAN", "program": "our DFT code", "energy_above_hull_meV_per_atom": 77, "magnetic_order": "none"}, "notes_on_the_results": {"notes": ["Within 1.5 eV of the Fermi level the density of states, per eV and atom and averaged over about 0.1 eV, is highest (1.28) at −0.90 eV. It stays above half of that from −1.38 to −0.33 eV. Within 1.5 eV of the Fermi level it is lowest (0.20) at +0.70 eV."]}, "run_times": {"this_property": ["Our DFT code, r²SCAN single point with density of states (4 atoms, 10×10×10 k-mesh, 19×19×19 k-mesh for the density of states): 11 s on 4 vCPUs (AMD EPYC)."]}}